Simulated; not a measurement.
{"formula": "Ca3Co2Ga7", "space_group": "Cmmm", "property": "relaxed structure and formation energy", "method": {"name": "r²SCAN", "program": "dft", "known_error": "On magnetic metals in our tests, it missed measured formation enthalpies by 0.08 eV per atom and volumes by 2% on average. Its competing phases and elements may have used any of our builds. Put on one zero, their energies agreed within 0.13 meV per atom in nine of ten, but about one magnetic run in fifty ended in another state."}, "notes": ["A learned potential took the relaxation's first steps, and DFT finished it. No distortion of lower symmetry was looked for, except any that an order of spins or orbitals brings, so the crystal may be unstable against one.", "The hull is built from a list of measured and predicted phases of these elements, in the same method. Most of those were relaxed by a learned potential and then loosely by DFT, which in a few left the potential's cell as it was.", "In our tests the cohesive energies of 22 transition metals missed by 0.4 eV per atom on average, and a compound carries its elements' errors in proportion.", "The states at the Fermi level are averaged over about 0.1 eV.", "A label such as Ca1 counts that element's sites, in the structure's order.", "The formation energy is relative to fcc Ca, ferromagnetic fcc Co (lower in r²SCAN than its usual form) and α-Ga.", "r²SCAN puts the magnetic metals Cr, Fe and Co too low in energy beside many of their compounds, so one that has been made can seem unstable, most of all where that element is among its competing phases. In our tests, the formation energies of CoSb, Co₂P, Zr₂Co, HfCo₂, FeGe, FeSi and Cr₃Si lay about 0.1 to 0.2 eV per atom above measured ones, but those of Pt's alloys with Cr or Fe (CrPt₃, FePt, FePt₃ and Fe₃Pt) lay about as far below.", "r²SCAN can give a metal moments that are too large, or that the real one lacks, and can choose the wrong order."], "structure": {"cell": {"a": 4.505, "b": 22.519, "c": 4.523}, "sites": [["Ca", "2a", 0, 0, 0], ["Ca", "4i", 0, 0.1851, 0], ["Co", "4j", 0, 0.3931, 0.5], ["Ga", "2c", 0.5, 0, 0.5], ["Ga", "4i", 0, 0.4072, 0], ["Ga", "4j", 0, 0.0908, 0.5], ["Ga", "4j", 0, 0.2858, 0.5]], "relaxed_in": "r²SCAN", "before_relaxation": {"source": "a calculated one from the Alexandria database", "space_group": "Cmmm", "cell": {"a": 4.558, "b": 22.692, "c": 4.565}, "sites": [["Ca", "2a", 0, 0, 0], ["Ca", "4i", 0, 0.1861, 0], ["Co", "4j", 0, 0.394, 0.5], ["Ga", "2c", 0.5, 0, 0.5], ["Ga", "4i", 0, 0.4062, 0], ["Ga", "4j", 0, 0.0921, 0.5], ["Ga", "4j", 0, 0.287, 0.5]]}}, "values": {"formation_energy_eV_per_atom": -0.341, "energy_above_hull_meV_per_atom": 142, "cohesive_energy_eV_per_atom": 3.31, "band_gap_eV": 0.0, "states_at_fermi_level_per_eV_per_atom": 0.35, "unenhanced_sommerfeld_coefficient_mJ_per_K2_per_mol_of_atoms": 0.81, "density_g_per_cm3": 5.26, "volume_Å3_per_atom": 19.12, "magnetic_order": "antiferromagnetic", "kind_of_order_is_decided_in_this_method": true, "net_moment_μB_per_formula_unit": 0.0, "dimensions_of_bonding": 3, "is_polar": false, "nearest_neighbours_Å": {"Co–Ga": 2.28, "Ca–Ga": 3.05}, "neighbours": {"Ca1": "12 Ga (4 at 3.05, 4 at 3.07 and 4 at 3.19 Å) [cuboctahedron]", "Ca2": "10 Ga at 3.06 to 3.26 Å, 4 Co at 3.64 Å and 2 Ca at 3.69 Å", "Co": "6 Ga (4 at 2.28, 1 at 2.41 and 1 at 2.42 Å) [octahedron, angles 81 to 99°]", "Ga1": "2 Co at 2.41 Å (180° apart), 8 Ga (4 at 3.04 and 4 at 3.08 Å) and 4 Ca at 3.19 Å", "Ga2 and Ga3": "2 Co at 2.28 Å (162 to 164° apart), 4 Ca at 3.05 to 3.10 Å and 2 Ga at 3.04 to 3.08 Å", "Ga4": "1 Co at 2.42 Å, 2 Ga at 2.77 Å and 6 Ca (2 at 3.20 and 4 at 3.26 Å)"}, "lowest_mixture_of_other_formulas": [{"formula": "CaGa2", "space_group": "P6_3/mmc", "share_of_atoms": 0.75, "formation_energy_eV_per_atom": -0.601, "structure_is_from": "the Materials Project"}, {"formula": "CoGa", "space_group": "Pm-3m", "share_of_atoms": 0.167, "formation_energy_eV_per_atom": -0.189, "structure_is_from": "the Materials Project"}, {"formula": "Co", "share_of_atoms": 0.083}], "energy_above_that_mixture_meV_per_atom": 142}, "notes_on_the_results": {"notes": ["Another structure of this formula, one built by analogy with a form of Mg₃Co₂Ga₇, in space group C2/c, lies 14 meV per atom above the crystal."]}, "run_times": {"relaxation_and_ground_state": ["The learned potential PET-OMat, first guess at the structure, which DFT may not use (12 atoms): 7 s on 4 vCPUs (Intel Xeon).", "r²SCAN single point, 4 runs (12 atoms): from 30 s (40 k-points, spin-polarised) to 1.7 min (160 k-points, spin-polarised, light settings) on 4 vCPUs (Intel Xeon), summing to 4.1 min.", "r²SCAN single point, 14 runs (spin-polarised): from 17 s (24 atoms, 80 k-points, light settings) to 59 s (24 atoms, 240 k-points) on 16 vCPUs (Intel Xeon), summing to 7.5 min.", "r²SCAN relaxation, 2 runs (spin-polarised): 25 s (24 atoms, 80 k-points, 4 steps) and 51 s (12 atoms, 160 k-points, 6 steps) on 16 vCPUs.", "r²SCAN single point with band energies (24 atoms, 240 k-points, bands at 100 k-points, spin-polarised): 2.4 min on 16 vCPUs (Intel Xeon).", "Together these used 3.2 vCPU-hours."]}}